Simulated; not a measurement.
{"formula": "ScPt2In2", "space_group": "Pmmn", "property": "orbital make-up of the electronic states", "method": {"name": "r²SCAN, with Löwdin's projections of the states", "program": "our DFT code", "known_error": "In our tests on 61 crystals, our DFT code and VASP agreed within 0.05 eV on a centre and 1 point on a share nine times in ten, but another choice of orbitals often changes a share by 10 to 60% of itself, and typically moves a centre by 0.1 eV, or by 0.3 for an early metal's d and 0.7 for a metal's p."}, "notes": ["Our DFT code projects the states on free atoms' orbitals, made orthogonal by Löwdin's method, and our own script averages over energy, so counts and shares are approximate.", "A shell's centre is the mean energy of the middle 80% of its filled states, over all its element's atoms, and its marks are the means around their 10% and 90% points. Its count includes its share of the bonds, so a formally empty shell has one too.", "Energies are from the Fermi level, and states are counted down to −12 eV, or −17 for Sc 3d, In 5s and In 5p. A shell may have gaps between its marks, so its centre is a mean and needn't be a level. Weight in a distant band can pull a mark far out, and the centre too.", "Densities of states are of both spins, and are converged to about 5%, except beside narrow peaks and in dips. Those at the Fermi level are averaged over about 0.1 eV, so beside a steep edge they take in its tail.", "The rest of the states lies in shells that aren't named, such as most elements' outer s, or in no orbital, as between the atoms. Most metals' empty p shells aren't projected on, so their neighbours' counts and shares take in part of that weight.", "The d shell of Sc is wide enough to take in part of the neighbours' states, so its weight in the filled states and at the Fermi level can be too high.", "These states are calculated without spin–orbit coupling, which would split In 5p and Pt 5d."], "values": {"filled_shells": {"Sc 3d": {"electrons_per_atom": 1.7, "centre_eV": -2.64, "lower_mark_eV": -5.6, "upper_mark_eV": -0.3}, "Pt 5d": {"electrons_per_atom": 9.0, "centre_eV": -3.48, "lower_mark_eV": -4.8, "upper_mark_eV": -2.1}, "In 5s": {"electrons_per_atom": 1.2, "centre_eV": -5.95, "lower_mark_eV": -8.5, "upper_mark_eV": -1.5}, "In 5p": {"electrons_per_atom": 2.1, "centre_eV": -3.28, "lower_mark_eV": -6.8, "upper_mark_eV": -0.4}}, "states_at_the_fermi_level_per_eV_per_atom": 0.46, "mean_states_per_eV_per_atom_in_ranges_from_the_fermi_level": {"−1.5 to 0 eV": 0.45, "−0.3 to 0 eV": 0.49, "0 to 0.3 eV": 0.42, "0 to 1.5 eV": 0.39}, "shares_at_the_fermi_level_percent": {"In 5p": 38, "Sc 3d": 26, "Pt 5d": 20, "In 5s": 5, "the rest": 11}, "states_at_the_fermi_level_per_eV_per_atom_of_its_element": {"Sc 3d": 0.6, "Pt 5d": 0.24, "In 5s": 0.052, "In 5p": 0.44}}, "structure": {"origin_choice": 2, "cell": {"a": 4.532, "b": 4.554, "c": 9.768}, "sites": [["Sc", "2a", 0.25, 0.25, 0.171], ["Pt", "2b", 0.25, 0.75, 0.3333], ["Pt", "2b", 0.25, 0.75, 0.9888], ["In", "2a", 0.25, 0.25, 0.4997], ["In", "2a", 0.25, 0.25, 0.8243]], "relaxed_in": "r²SCAN", "starting_structure": "a calculated one from the Alexandria database"}, "ground_state": {"method": "r²SCAN", "program": "our DFT code", "energy_above_hull_meV_per_atom": 10, "magnetic_order": "none"}, "notes_on_the_results": {"notes": ["Within 1.5 eV of the Fermi level the density of states, per eV and atom and averaged over about 0.1 eV, is highest (0.60) at the upper end of that range. Within 1.5 eV of the Fermi level it is lowest (0.25) at +0.95 eV."]}, "run_times": {"this_property": ["Our DFT code, r²SCAN single point with density of states (10 atoms, 256 k-points, 1,575-point k-mesh for the density of states): 26 s on 16 vCPUs (AMD EPYC)."]}}